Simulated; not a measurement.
{"formula": "BaMgS2", "space_group": "Cmcm", "property": "dielectric response", "method": {"name": "r²SCAN perturbation theory for the field, and r²SCAN+rVV10 finite displacements for the vibrations, at 0 K", "program": "dft", "known_error": "In our tests against measurements, in r²SCAN, electronic permittivities of main-group and closed-shell compounds were typically 4% too high (65 crystals)."}, "notes": ["The indices and the reflectance, at normal incidence, hold well below the gap and above the vibrations, and the polarisability is by Clausius and Mossotti's relation. A single permittivity is a mean over directions, and the single index and the reflectance follow from the mean electronic permittivity. The principal indices are listed lowest first, and the birefringence is their spread.", "Tensors have x along a and y in the plane of a and b, and a Born tensor is that of the atom at its site's listed position, with a row for each direction of the field. An element's sites are numbered in the structure's order.", "The listed frequencies are harmonic, at Γ and transverse, with each degenerate set given once, and a negative one is imaginary. Stability away from Γ wasn't calculated.", "The remaining notes are on the crystal's structure and ground state.", "The gap in r²SCAN+rVV10 is typically 20 to 30% too narrow, by our tests."], "structure": {"cell": {"a": 4.136, "b": 14.124, "c": 7.123}, "sites": [["Ba", "4c", 0, 0.3798, 0.25], ["Mg", "4c", 0, 0.1153, 0.25], ["S", "4a", 0, 0, 0], ["S", "4c", 0, 0.7077, 0.25]], "relaxed_in": "r²SCAN+rVV10", "starting_structure": "a calculated one, made by putting other elements into a structure from the Materials Project or the Crystallography Open Database and relaxing it with the learned potential PET-OMat"}, "values": {"static_permittivity": null, "electronic_permittivity": 4.41, "ionic_permittivity": null, "refractive_index": 2.1, "principal_refractive_indices": [2.079, 2.107, 2.112], "birefringence": 0.032, "reflectance_below_the_gap": 0.126, "electronic_polarisability_Å3_per_formula_unit": 13.2, "static_permittivity_tensor": null, "electronic_permittivity_tensor": [[4.46, 0, 0], [0, 4.44, 0], [0, 0, 4.32]], "born_charges_e": [{"site": "Ba", "mean": 2.61, "tensor": [[2.71, 0, 0], [0, 2.7, 0], [0, 0, 2.44]]}, {"site": "Mg", "mean": 1.93, "tensor": [[1.96, 0, 0], [0, 2.01, 0], [0, 0, 1.81]]}, {"site": "S1", "mean": -2.27, "tensor": [[-2.01, 0, 0], [0, -2.31, -0.07], [0, -0.1, -2.5]]}, {"site": "S2", "mean": -2.27, "tensor": [[-2.66, 0, 0], [0, -2.4, 0], [0, 0, -1.75]]}], "infrared_active_frequencies_cm-1": [-35, 121, 142, 145, 160, 166, 234, 276, 338, 364, 416], "permittivity_that_each_adds": null, "other_optical_frequencies_cm-1": [64, 80, 90, 125, 134, 137, 200, 289, 343, 359], "highest_polar_longitudinal_frequency_cm-1": 448}, "ground_state": {"method": "r²SCAN+rVV10", "program": "dft", "energy_above_hull_meV_per_atom": 23, "magnetic_order": "none"}, "notes_on_the_results": {"notes": ["The static permittivity is too unsure to count as a result. A vibration at Γ is imaginary, at 35i cm⁻¹, so in r²SCAN+rVV10 the crystal would distort, unless zero-point motion or heat holds it. The ions' response holds only at a minimum. Moving the atoms along the vibration at 35i cm⁻¹ would lower the space group to Cmc2_1. From the electrons and the real vibrations alone, the static permittivity would be 9.92 along a, 9.86 along b and 7.72 along c, with a mean of 9.17. That leaves out a polar vibration that came out imaginary or at zero, so a real crystal's value may be far higher for a field along that vibration's dipole.", "The lowest optical vibration's kinetic energy is 79% S and 19% Ba, and the highest one's 62% S and 38% Mg.", "By site, the lowest vibration's kinetic energy is 73% S2 and 19% Ba.", "The structure's symmetry forbids piezoelectricity.", "The remaining notes are on the crystal's structure and ground state.", "Another structure of this formula, one from OQMD in space group Pmmn, lies 5 meV per atom below the crystal."]}, "run_times": {"this_property": ["r²SCAN+rVV10 finite-difference Γ-point phonons with their ground state (8 atoms, 80 k-points): 30 s on 16 vCPUs (Intel Xeon).", "r²SCAN DFPT permittivity and Born charges with their ground state (8 atoms, 80 k-points, further k-points of its own for the field's response): 13 s on 4 vCPUs (AMD EPYC 9R45).", "Together these used 8.9 vCPU-minutes."]}}